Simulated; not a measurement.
{"formula": "Sc4Ti3O12", "space_group": "P1", "property": "Seebeck coefficient against doping and temperature", "of": {"carriers": "electrons"}, "method": {"name": "Boltzmann equation at a constant relaxation time, on r²SCAN's bands with spin–orbit coupling", "program": "The DFT code and BoltzTraP2 26.3.1", "known_error": "In our only tests with gaps over 1 eV in r²SCAN, on three oxides and TiCoSb, whose gaps reach 2.2 eV, it fell short of all 14 measured coefficients, typically by a third."}, "notes": ["BoltzTraP2 interpolated the bands from 246 k-points that symmetry leaves distinct, and misses further points near the edges by about 1 meV.", "Each mass is that of one parabolic band with as many electrons and the same conductivity or Seebeck coefficient.", "The values without an axis are for grains of all orientations side by side. In so low a symmetry the axes are the conductivity's principal ones, which are found anew at each doping and temperature.", "While one sign of carrier conducts, the coefficient depends on how the relaxation time changes with energy, and not on its length. The second set of values has scattering in proportion to the density of states, which in doped crystals missed measurements by more, nearly always falling short, and sometimes had the wrong sign.", "Doping only moves the Fermi level in the static crystal's bands, which is crude at 10²¹ per cm³. Phonon drag and polarons are left out, and whether the crystal can be so doped or so heated isn't calculated.", "The remaining notes are on the crystal's structure and ground state.", "In a wide-gap oxide of Ti, V, Nb, Ta, Mo or W, the gap in r²SCAN is typically 0 to 15% below the measured edge of absorption, by our tests."], "caution": "Some of these results are doubtful; see the notes after them.", "values": {"net_doping_per_cm3": [1e+18, 1e+19, 1e+20, 1e+21], "seebeck_coefficient_microvolt_per_K": {"300 K": [-672, -475, -281, -110], "600 K": [-762, -564, -366, -176], "900 K": [-809, -611, -412, -217]}, "seebeck_coefficient_with_scattering_by_density_of_states_microvolt_per_K": {"300 K": [-596, -398, -206, -48], "600 K": [-697, -499, -302, -113], "900 K": [-754, -556, -358, -163]}, "seebeck_coefficient_by_axis_microvolt_per_K": {"best conducting": {"300 K": [-682, -484, -290, -118], "600 K": [-766, -568, -370, -177], "900 K": [-807, -608, -410, -213]}, "second": {"300 K": [-670, -472, -278, -103], "600 K": [-756, -557, -360, -168], "900 K": [-804, -605, -407, -212]}, "third": {"300 K": [-633, -435, -240, -76], "600 K": [-756, -558, -362, -187], "900 K": [-837, -638, -441, -254]}}, "conductivity_over_relaxation_time_1e18_per_ohm_m_s": {"300 K": [0.0062, 0.062, 0.6, 4.7], "600 K": [0.0035, 0.035, 0.35, 2.9], "900 K": [0.0023, 0.022, 0.22, 2.0]}, "conductivity_over_relaxation_time_by_axis_1e18_per_ohm_m_s": {"best conducting": {"300 K": [0.011, 0.11, 1.1, 8.8], "600 K": [0.0065, 0.065, 0.64, 5.5], "900 K": [0.0042, 0.042, 0.41, 3.7]}, "second": {"300 K": [0.0056, 0.056, 0.54, 4.2], "600 K": [0.0031, 0.031, 0.3, 2.5], "900 K": [0.0019, 0.019, 0.19, 1.7]}, "third": {"300 K": [0.0023, 0.023, 0.21, 1.1], "600 K": [0.001, 0.01, 0.1, 0.8], "900 K": [0.0007, 0.007, 0.069, 0.63]}}, "fermi_level_above_the_conduction_band_bottom_eV": {"300 K": [-0.14, -0.08, -0.02, 0.06], "600 K": [-0.35, -0.23, -0.11, 0.02], "900 K": [-0.59, -0.41, -0.23, -0.05]}, "conductivity_mass_in_electron_masses": {"300 K": [4.5, 4.5, 4.7, 6.0], "600 K": [8.0, 8.0, 8.1, 9.6], "900 K": [13, 13, 13, 14]}, "seebeck_mass_in_electron_masses": {"300 K": [4.0, 4.0, 4.0, 4.0], "600 K": [4.0, 4.0, 4.0, 3.9], "900 K": [3.8, 3.8, 3.8, 3.7]}, "highest_power_factor_over_relaxation_time_1e10_W_per_m_K2_s": {"300 K": 6.6, "600 K": 9.1, "900 K": 9.4}, "doping_at_that_power_factor_per_cm3": {"300 K": 4e+20, "600 K": 9e+20, "900 K": 1e+21}, "seebeck_coefficient_at_that_power_factor_microvolt_per_K": {"300 K": -165, "600 K": -188, "900 K": -217}, "gap_of_these_bands_eV": 3.31}, "structure": {"cell": {"a": 5.9, "b": 5.964, "c": 6.047, "alpha": 99.46, "beta": 99.46, "gamma": 99.23}, "sites": [["Sc", "1a", 0, 0, 0], ["Sc", "1a", 0.0885, 0.5581, 0.2518], ["Sc", "1a", 0.5379, 0.2988, 0.193], ["Sc", "1a", 0.6964, 0.826, 0.4801], ["Ti", "1a", 0.237, 0.0824, 0.5354], ["Ti", "1a", 0.3799, 0.6953, 0.8724], ["Ti", "1a", 0.7577, 0.3969, 0.7302], ["O", "1a", 0.0671, 0.5955, 0.8984], ["O", "1a", 0.2057, 0.261, 0.2992], ["O", "1a", 0.3012, 0.7737, 0.5581], ["O", "1a", 0.3524, 0.9964, 0.9846], ["O", "1a", 0.4299, 0.3697, 0.7609], ["O", "1a", 0.4641, 0.6295, 0.1807], ["O", "1a", 0.5731, 0.126, 0.4758], ["O", "1a", 0.7016, 0.7491, 0.8108], ["O", "1a", 0.8083, 0.2817, 0.022], ["O", "1a", 0.8169, 0.5037, 0.4577], ["O", "1a", 0.9669, 0.8691, 0.286], ["O", "1a", 0.987, 0.1101, 0.6848]], "relaxed_in": "r²SCAN", "starting_structure": "a calculated one from the Alexandria database"}, "ground_state": {"method": "r²SCAN", "program": "dft", "energy_above_hull_meV_per_atom": 16, "magnetic_order": "none"}, "notes_on_the_results": {"notes": ["The bands have a gap of 3.31 eV, against a gap of 3.31 eV without spin–orbit coupling.", "Within 0.3 eV of their bottom, the conduction bands have minima at the zone-boundary point k = (0.5, 0, 0) (one valley), at a point near k = (−0.47, 0.43, 0.2) (2 valleys, in one spin–orbit branch, 0.19 eV higher), at a point near k = (−0.47, 0.49, 0.2) (2 valleys, in one spin–orbit branch, 0.19 eV higher) and at Γ (one valley, 0.20 eV higher). Here k is in the reciprocal axes of the conventional cell. Valleys with a barrier of under 15 meV between them count as one. Where the coupling parts the spins, a valley that is named for a point may lie beside it.", "The highest power factor is sought among the dopings of 10¹⁷ to 10²¹ per cm³ that give the coefficient the carriers' own sign, and leave the Fermi level within 0.5 eV of the gap. At 900 K it is still rising at one of those limits."]}, "run_times": {"this_property": ["r²SCAN+SOC single point with band energies, 2 runs (19 atoms, 48 k-points): 1.7 min (bands at 106 k-points) and 2.5 min (bands at 180 k-points) on 16 vCPUs (Intel Xeon).", "BoltzTraP2, band interpolation and Boltzmann transport (19 atoms, 36 bands, 246 irreducible k-points): 10 s on 4 vCPUs (AMD EPYC).", "BoltzTraP2, band interpolation and search for valleys (19 atoms, 36 bands, 246 irreducible k-points): 2 s on 4 vCPUs (AMD EPYC).", "Together these used 67 vCPU-minutes."]}}